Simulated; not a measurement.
{"formula": "CaCu3Ni4O12", "space_group": "Im-3", "property": "magnetic ground state among collinear orders", "method": {"name": "r²SCAN+U (U = 2.4 eV on Ni)", "program": "dft", "known_error": "On oxides and halides with a U in our tests, it told rightly whether a magnet has a net moment or is an antiferromagnet in 158 of 184, missed measured ordered moments by 0.3 μB on average, and gave an order to 10 of 11 that really have none. Its competing phases and elements may have used any of our builds. Put on one zero, their energies agreed within 0.13 meV per atom in nine of ten, but about one magnetic run in fifty ended in another state."}, "notes": ["The moments are spins alone, and a site's is that within a sphere whose radius is about 0.4 of its atom's shortest bond.", "The polarisation is averaged over about 0.1 eV.", "r²SCAN binds monovalent Cu in oxides too weakly against divalent Cu and the metal, by about 0.1 eV for each Cu atom in our test against measurement. So it makes Cu₂O unstable against CuO and Cu, though the real one is stable."], "caution": "Some of these results are doubtful; see the notes after them.", "structure": {"cell": {"a": 7.163}, "sites": [["Ca", "2a", 0, 0, 0], ["Cu", "6b", 0, 0.5, 0.5], ["Ni", "8c", 0.25, 0.25, 0.25], ["O", "24g", 0, 0.1738, 0.311]], "relaxed_in": "r²SCAN+U (U = 2.4 eV on Ni)", "starting_structure": "a calculated one from the Materials Project"}, "values": {"magnetic_order": "ferromagnetic", "kind_of_order_is_decided_in_this_method": true, "net_moment_μB_per_formula_unit": 3.0, "magnetisation_T": 0.19, "site_moments_μB": {"Ni": 1.04, "O": -0.11}, "spin_polarisation_at_fermi_level_percent": 100, "whole_band_gap_of_the_insulating_spin_eV": 1.16, "list_of_orders": [{"order": "parallel spins", "energy_meV_per_magnetic_atom": 0}, {"order": "spins opposed in 1/6 of the Ni–Ni pairs at 3.58 Å and 1/3 at 5.07 Å", "energy_meV_per_magnetic_atom": 45}, {"order": "spins opposed in 1/3 of the Ni–Ni pairs at 3.58 Å and half at 5.07 Å", "energy_meV_per_magnetic_atom": 92}, {"order": "spins opposed in 1/3 of the Ni–Ni pairs at 3.58 Å and 2/3 at 5.07 Å", "energy_meV_per_magnetic_atom": 97}, {"order": "spins opposed in all of the Ni–Ni pairs at 3.58 Å and none at 5.07 Å", "energy_meV_per_magnetic_atom": 311}]}, "ground_state": {"method": "r²SCAN+U", "program": "dft", "energy_above_hull_meV_per_atom": 42}, "notes_on_the_results": {"notes": ["By their coarse meshes of k-points, the list's energies can be several meV off.", "This is the lowest state found from 12 collinear starts. The list's distances and energies, per Ni, are from rougher runs with fewer k-points, on the structure relaxed from parallel spins. With the two compared states relaxed and with the full k-points, the best other state of short period (spins opposed in 1/3 of the pairs at 3.58 Å and 2/3 at 5.07 Å) lies 94 meV per Ni higher. An order that turns over less often, as with two layers up and two down, or unevenly, as with one spin in four, lies closer to parallel spins, at +44 meV per Ni with the full k-points, but isn't counted as the best other state. The list leaves out further states, from +211 up.", "The electrons with a U may settle in several states, and this is the lowest that a search found in this cell.", "It is a half-metal, with its gap in the minority spin.", "The crystal comes out as a metal with its U, which suits insulators: a U favours moments, and an order of charges or orbitals that would open a gap can be missed."]}}